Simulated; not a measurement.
{"formula": "Sn2S3", "space_group": "Pnma", "property": "infrared spectrum", "method": {"name": "r²SCAN+rVV10, from the harmonic vibrations at Γ and the Born charges, with the response to a field in r²SCAN", "program": "dft", "known_error": "In our tests of r²SCAN on 200 measured infrared and Raman lines of 41 crystals, half of the frequencies were within 1.6% and nine in ten within 7%, soft ones worst, but no intensity was compared with a measurement."}, "notes": ["By symmetry, the optical modes are 10Ag + 5B1g + 10B2g + 5B3g, seen in Raman spectra alone; 9B1u + 4B2u + 9B3u, seen in infrared spectra alone; and 5Au, seen in neither.", "The lines are at their harmonic, transverse frequencies. Stability away from Γ wasn't calculated. Only some are described one by one, mostly the strongest. Intensities are areas, averaged over directions and for a mole of the formula as it's written. A relative one has the largest as 100, and is null where symmetry forbids the line. Brackets give the direction of the field that is absorbed. Only the main shares of the kinetic energy are given. A line with no motion named may still stretch bonds.", "The values leave out spin–orbit coupling."], "caution": "Some of these results are doubtful; see the notes after them.", "values": {"infrared_active_lines": 22, "strongest_line_cm-1": 185, "its_intensity_km_per_mol": 568, "total_intensity_km_per_mol": 2335, "highest_polar_longitudinal_frequency_cm-1": 321, "lines": [{"frequency_cm-1": 33, "symmetry": "Au", "relative_intensity": null, "raman_active": false, "kinetic_energy": "Sn 74%, S 26%"}, {"frequency_cm-1": 185, "symmetry": "B2u (∥ b)", "relative_intensity": 100, "raman_active": false, "kinetic_energy": "S 79%, Sn 21%", "motion": "stretches Sn–S"}, {"frequency_cm-1": 194, "symmetry": "B1u (∥ c)", "relative_intensity": 38, "raman_active": false, "kinetic_energy": "S 80%, Sn 20%", "motion": "stretches Sn–S"}, {"frequency_cm-1": 196, "symmetry": "B2u (∥ b)", "relative_intensity": 69, "raman_active": false, "kinetic_energy": "S 89%", "motion": "stretches Sn–S"}, {"frequency_cm-1": 199, "symmetry": "B3u (∥ a)", "relative_intensity": 21, "raman_active": false, "kinetic_energy": "S 87%", "motion": "stretches Sn–S"}, {"frequency_cm-1": 230, "symmetry": "B3u (∥ a)", "relative_intensity": 92, "raman_active": false, "kinetic_energy": "S 80%, Sn 20%", "motion": "stretches Sn–S"}, {"frequency_cm-1": 278, "symmetry": "B1u (∥ c)", "relative_intensity": 15, "raman_active": false, "kinetic_energy": "S 80%, Sn 20%", "motion": "stretches Sn–S"}, {"frequency_cm-1": 292, "symmetry": "B1u (∥ c)", "relative_intensity": 13, "raman_active": false, "kinetic_energy": "S 82%, Sn 18%", "motion": "stretches Sn–S"}, {"frequency_cm-1": 296, "symmetry": "B1u (∥ c)", "relative_intensity": 16, "raman_active": false, "kinetic_energy": "S 80%, Sn 20%", "motion": "stretches Sn–S"}, {"frequency_cm-1": 323, "symmetry": "B2g", "relative_intensity": null, "raman_active": true, "kinetic_energy": "S 81%, Sn 19%", "motion": "stretches Sn–S"}], "all_absorbing_lines_cm-1": [36, 42, 51, 63, 73, 120, 125, 185, 194, 196, 199, 230, 230, 236, 269, 278, 278, 292, 296, 300, 301, 320], "their_relative_intensities": [0, 0, 7, 1, 0, 0, 6, 100, 38, 69, 21, 9, 92, 1, 6, 7, 15, 13, 16, 3, 5, 0]}, "structure": {"cell": {"a": 8.974, "b": 3.758, "c": 14.083}, "sites": [["Sn", "4c", 0.0213, 0.25, 0.1683], ["Sn", "4c", 0.163, 0.25, 0.5517], ["S", "4c", 0.0199, 0.25, 0.3935], ["S", "4c", 0.1633, 0.25, 0.996], ["S", "4c", 0.2844, 0.25, 0.7122]], "relaxed_in": "r²SCAN+rVV10", "starting_structure": "a measured one from the Crystallography Open Database"}, "ground_state": {"method": "r²SCAN+rVV10", "program": "dft", "energy_above_hull_meV_per_atom": 0, "magnetic_order": "none"}, "notes_on_the_results": {"notes": ["The second strongest line, at 230 cm⁻¹, is 92% as strong as the strongest, so a small error could make them change places.", "The Born charges, as means over directions and each element's atoms, are 3.59 for Sn and −2.39 for S.", "The remaining notes are on the crystal's structure and ground state.", "At its size, the gap in r²SCAN+rVV10 is typically 20 to 40% too narrow, by our tests, and can be under half the real one."]}, "run_times": {"this_property": ["r²SCAN+rVV10 finite-difference Γ-point phonons with their ground state (20 atoms, 48 k-points): 17 min on 16 vCPUs (Intel Xeon).", "r²SCAN DFPT permittivity and Born charges with their ground state (20 atoms, 48 k-points, 288-point k-mesh for the field's response in a reduced basis): 8.4 min on 16 vCPUs (Intel Xeon).", "Together these used 6.7 vCPU-hours."]}}